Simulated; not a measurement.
{"material": "amorphous In₅₉Zn₃₄Ga₇ oxide", "family": "amorphous oxide semiconductors", "design": {"base": "In", "second": "Zn", "second_percent": 34, "third": "Ga", "third_percent": 7, "fourth": null, "fourth_percent": 0}, "nominal_atomic_percent": {"Ga": 3.0, "In": 25.32, "O": 57.08, "Zn": 14.59}, "method": "One cell of this glass, which learned potentials quenched from the melt and DFT then relaxed. One cell's values scatter about the glass's. Springs kept the hot anions from pairing. So fast a quench leaves more disorder than a real glass has, and the composition may really crystallise or unmix. VASP then calculated the cells in r²SCAN+rVV10 at one k-point, without spin. A cell counts as relaxed if no force is over 0.15 eV/Å. A learned potential proposes how the ions follow a strain or a field, and directions in which it slides are pinned. That can leave one cell's modulus a fifth too high. The moduli are Voigt's averages, an upper bound. Neighbours are counted within 1.32 times the cation's usual distance to its three nearest anions, and their means are over the cations. The mean bond length averages each kind of bond's median. The formation energy is from the elements' crystals and molecules, whose runs had their own cutoff and k-meshes, with no correction. The electrons' responses are plain r²SCAN's. ε∞ is from our DFT code, by perturbation theory on a 3×3×3 mesh, with the cells as VASP had relaxed them. The ions' part of κ is VASP's, with Born charges from a finite field at one k-point. The spectrum is VASP's, of independent electrons on a 3×3×3 mesh, with the empty bands raised by HSE06's shift. Tauc's line is fitted where α is 30,000 to 200,000 per cm, and no gap is given where it ends well below the cells' lowest transitions. The index is at 633 nm, from our DFT code's ε∞, with that spectrum's dispersion.", "check_against_measurements": {"summary": "Against measurements on dense films and bulk glasses of oxides and oxynitrides, this method's mean error, and its root-mean-square error in a change, were: density 1% low and 5% (45 cases); Young's modulus 18% low and 21% (29 cases); index 1% high and 3% (34 cases); dielectric constant κ 3% low and 37% (76 cases); Tauc gap 13% low and 23% (31 cases, and 1 with no value). Over amorphous materials of all sorts, they were 1% high and 2% for 50 bond lengths, and 1% high and 13% for 53 coordination numbers. No formation energy or thermal conductivity was compared. Those cases had ε∞ from VASP's finite field at one k-point, so the index and κ with our DFT code's ε∞ haven't been compared with measurements.", "properties": {"density": {"bar": "met", "least_change_taken_as_resolved": "12%"}, "Young's modulus": {"bar": "missed, with an error in a change of 21% (23% among films), against a bar of 11% and 64% for predicting no change", "least_change_taken_as_resolved": "26%"}, "refractive index": {"bar": "missed, with an error in a change of 4.1% among films, against a bar of 3.5% and 19% for predicting no change", "least_change_taken_as_resolved": "7%"}, "dielectric constant κ": {"bar": "missed, with an error in a change of 37% (45% among films), against a bar of 15% and 90% for predicting no change", "least_change_taken_as_resolved": "57%"}, "mean bond length": {"bar": "missed, with an error in a change of 2.7% among films, against a bar of 2% and 22% for predicting no change", "least_change_taken_as_resolved": "4%"}, "mean coordination number": {"bar": "missed, with an error in a change of 13% (15% among films), against a bar of 10% and 69% for predicting no change", "least_change_taken_as_resolved": "17%"}}}, "atoms_in_the_cell": {"Ga": 3, "In": 25, "O": 57, "Zn": 15}, "density_g_per_cm3": 6.381, "youngs_modulus_gpa": 112.335, "mean_coordination": 4.977, "mean_bond_length_angstrom": 2.087, "formation_energy_ev_per_atom": -1.729, "static_dielectric_constant": 13.808, "refractive_index": 2.186, "bulk_modulus_gpa": 113.867, "shear_modulus_gpa": 42.055, "electronic_dielectric_constant": 4.427, "hse06_gap_between_levels_at_gamma_ev": 2.185, "failures": [], "structure_from_the_learned_potential": {"cubic_cell_side_angstrom": 10.925, "positions_angstrom": {"Ga": [[8.899, 2.383, 0.422], [6.526, 6.084, 8.512], [4.47, 7.804, 9.746]], "In": [[2.284, 1.821, 1.595], [6.884, 10.397, 9.413], [4.612, 1.338, 8.301], [9.404, 5.715, 7.107], [5.424, 1.958, 0.912], [7.048, 7.952, 0.869], [1.069, 2.594, 8.217], [6.711, 9.914, 3.42], [7.027, 7.515, 5.432], [4.181, 9.743, 1.173], [3.116, 5.148, 0.699], [1.41, 6.392, 9.152], [6.104, 3.975, 5.854], [8.379, 4.871, 3.042], [10.089, 7.87, 4.201], [3.99, 6.52, 6.657], [1.658, 10.18, 4.02], [1.145, 7.952, 1.529], [4.245, 9.661, 6.542], [4.169, 7.547, 3.701], [1.903, 10.18, 9.652], [9.759, 2.705, 5.792], [8.985, 5.756, 10.665], [9.755, 10.142, 1.092], [2.496, 2.221, 5.471]], "O": [[10.168, 1.291, 1.22], [6.02, 6.735, 10.181], [10.084, 3.773, 3.746], [6.951, 3.716, 3.961], [3.01, 0.462, 0.296], [3.078, 8.601, 10.71], [2.917, 8.092, 5.621], [9.238, 1.252, 4.253], [8.794, 2.139, 9.563], [4.651, 3.816, 10.841], [7.407, 2.386, 1.505], [2.33, 5.621, 7.397], [3.493, 6.11, 9.76], [7.661, 6.941, 7.346], [4.419, 2.968, 5.025], [1.191, 6.213, 0.34], [5.85, 1.203, 9.971], [8.944, 0.885, 6.902], [3.722, 5.815, 2.566], [5.273, 5.043, 7.631], [10.814, 4.085, 7.081], [5.679, 9.195, 10.56], [5.987, 10.584, 7.523], [3.157, 2.723, 7.712], [2.042, 4.201, 4.6], [0.311, 6.614, 2.96], [5.304, 6.118, 5.067], [2.768, 8.901, 2.688], [0.699, 1.709, 6.276], [1.009, 8.431, 8.499], [10.164, 6.348, 9.0], [4.795, 7.958, 7.918], [5.561, 8.315, 2.3], [1.663, 3.792, 1.647], [7.84, 9.802, 1.675], [0.598, 0.874, 9.245], [5.271, 0.215, 2.242], [5.493, 8.88, 4.951], [3.27, 10.663, 8.115], [4.079, 2.572, 2.424], [9.011, 7.745, 0.177], [8.889, 10.049, 9.608], [3.355, 0.198, 5.063], [1.585, 4.074, 9.623], [6.201, 2.38, 7.308], [10.854, 6.765, 5.971], [7.525, 4.774, 9.458], [8.471, 6.456, 4.37], [1.418, 1.268, 3.394], [0.404, 9.299, 0.034], [7.427, 5.761, 1.376], [8.187, 4.026, 6.618], [10.88, 9.358, 2.752], [0.239, 9.52, 5.407], [8.341, 9.144, 4.766], [6.51, 0.758, 4.561], [9.621, 4.094, 0.813]], "Zn": [[9.725, 0.632, 8.682], [0.462, 4.224, 0.194], [9.537, 10.613, 5.444], [7.642, 3.096, 8.399], [10.535, 1.942, 3.017], [0.795, 4.794, 3.206], [1.119, 8.268, 6.601], [3.867, 4.211, 3.606], [4.698, 1.252, 3.916], [7.058, 0.818, 6.401], [7.573, 1.963, 3.439], [10.106, 8.435, 9.532], [6.168, 4.911, 0.18], [1.125, 5.179, 5.953], [3.629, 4.366, 8.713]]}}, "structure_relaxed_by_dft": {"cubic_cell_side_angstrom": 10.897, "positions_angstrom": {"Ga": [[8.883, 2.38, 0.422], [6.498, 6.075, 8.481], [4.457, 7.785, 9.721]], "In": [[2.259, 1.812, 1.575], [6.872, 10.361, 9.369], [4.602, 1.323, 8.265], [9.364, 5.692, 7.125], [5.392, 1.937, 0.888], [7.035, 7.938, 0.874], [1.063, 2.598, 8.196], [6.7, 9.893, 3.422], [7.008, 7.491, 5.405], [4.173, 9.718, 1.177], [3.093, 5.13, 0.693], [1.404, 6.362, 9.133], [6.082, 3.965, 5.824], [8.357, 4.849, 3.008], [10.058, 7.86, 4.188], [3.958, 6.468, 6.635], [1.654, 10.157, 4.03], [1.157, 7.941, 1.522], [4.236, 9.621, 6.517], [4.153, 7.526, 3.69], [1.906, 10.144, 9.626], [9.725, 2.709, 5.781], [8.948, 5.75, 10.652], [9.736, 10.124, 1.102], [2.484, 2.221, 5.446]], "O": [[10.179, 1.304, 1.218], [6.015, 6.724, 10.161], [10.058, 3.774, 3.764], [6.924, 3.71, 3.93], [3.032, 0.474, 0.272], [3.057, 8.559, 10.707], [2.902, 8.056, 5.59], [9.208, 1.246, 4.243], [8.831, 2.17, 9.525], [4.622, 3.792, 10.774], [7.376, 2.373, 1.484], [2.291, 5.605, 7.374], [3.487, 6.089, 9.733], [7.64, 6.941, 7.32], [4.404, 2.96, 5.003], [1.166, 6.194, 0.345], [5.874, 1.219, 9.918], [8.921, 0.904, 6.897], [3.711, 5.809, 2.547], [5.25, 5.014, 7.611], [10.771, 4.075, 7.098], [5.658, 9.185, 10.53], [5.98, 10.531, 7.486], [3.144, 2.705, 7.69], [2.038, 4.195, 4.594], [0.36, 6.623, 2.98], [5.29, 6.081, 5.049], [2.769, 8.898, 2.687], [0.687, 1.706, 6.252], [1.03, 8.401, 8.488], [10.125, 6.346, 8.995], [4.782, 7.918, 7.883], [5.55, 8.291, 2.295], [1.649, 3.78, 1.646], [7.822, 9.796, 1.676], [0.625, 0.87, 9.217], [5.267, 0.22, 2.233], [5.47, 8.85, 4.929], [3.279, 10.608, 8.106], [4.056, 2.575, 2.388], [9.024, 7.731, 0.251], [8.874, 10.009, 9.582], [3.353, 0.194, 5.065], [1.585, 4.052, 9.622], [6.171, 2.369, 7.274], [10.78, 6.744, 5.96], [7.517, 4.76, 9.42], [8.424, 6.479, 4.269], [1.433, 1.272, 3.397], [0.417, 9.301, 0.043], [7.385, 5.741, 1.362], [8.15, 4.027, 6.587], [10.857, 9.348, 2.756], [0.239, 9.494, 5.413], [8.312, 9.134, 4.773], [6.487, 0.762, 4.546], [9.576, 4.102, 0.863]], "Zn": [[9.723, 0.619, 8.66], [0.436, 4.211, 0.204], [9.518, 10.589, 5.446], [7.611, 3.065, 8.375], [10.521, 1.948, 3.029], [0.796, 4.79, 3.19], [1.111, 8.218, 6.589], [3.869, 4.203, 3.583], [4.682, 1.254, 3.893], [7.044, 0.81, 6.373], [7.554, 1.955, 3.418], [10.092, 8.402, 9.527], [6.141, 4.884, 0.161], [1.092, 5.168, 5.925], [3.655, 4.313, 8.735]]}}, "run_times": ["r²SCAN response to a field in our DFT code, 4 runs (98 to 100 atoms): 27 to 39 s each on one H100."]}